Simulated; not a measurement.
{"formula": "AcFePoO6", "space_group": "P-31c", "property": "magnetic ordering temperature, exchange couplings and magnons", "method": {"name": "r²SCAN+U (U = 2.5 eV on Fe) fit to collinear orders' energies, with a classical Monte Carlo", "program": "The DFT code and UppASD 6.0.2", "known_error": "On oxides and fluorides with a U it was mostly too low, and came within a quarter of the measured ordering temperature for 7 of 9 in our first test but only 1 of 11 in a second, where it gave 0.1 to 2 times the measured one, and it was far too high for a ferromagnetic iodide."}, "notes": ["The couplings are from the energies of collinear orders, with the relaxed crystal held. 10 runs were made, in cells of up to 36 atoms. The k-meshes have 18 to 48 points.", "The magnons are from linear spin-wave theory without anisotropy.", "The Curie–Weiss temperature is much rougher than an ordering temperature, and can have the wrong sign where couplings compete.", "A coupling's neighbours are the number of such pairs that an atom of its first site has, on average.", "With the same couplings, quantum spins S would have mean-field and Curie–Weiss temperatures (S + 1)/S times as large as these classical ones.", "With a U the couplings and magnons may still be too strong. Classical spins order too low, which can hide that in the temperature.", "The values leave out spin–orbit coupling.", "The remaining notes are on the crystal's structure and ground state.", "Nearly all the compounds of Po from which the hull is built are copies of like elements' compounds, so a missing competing phase is likelier than usual.", "In our tests on oxides, the gap in r²SCAN with a U missed measured ones by 0.5 eV on average, and was about as often too wide as too narrow.", "r²SCAN+U can choose the wrong magnetic order, or give one to a crystal that really has none."], "caution": "Some of these results are doubtful; see the notes after them.", "values": {"neel_temperature_K": 3.1, "mean_field_temperature_K": 6.7, "curie_weiss_temperature_K": -15, "model_keeps_the_order": true, "magnon_bandwidth_meV": 1.1, "fastest_magnon_speed_km_per_s": 0.78, "slowest_magnon_speed_km_per_s": 0.06, "mean_spins_with_what_they_induce_μB": {"Fe": 5.0}, "chief_couplings": [{"pair": "Fe–Fe", "distance_Å": 5.37, "neighbours": 6, "spins": "67% opposed", "J_meV": -0.49}, {"pair": "Fe–Fe", "distance_Å": 6.23, "neighbours": 6, "spins": "33% opposed", "J_meV": -0.03}, {"pair": "Fe–Fe", "distance_Å": 8.23, "neighbours": 6, "spins": "opposed", "J_meV": -0.13}]}, "structure": {"cell": {"a": 5.367, "c": 10.817}, "sites": [["Fe", "2c", "1/3", "2/3", 0.25], ["Ac", "2b", 0, 0, 0], ["Po", "2d", "2/3", "1/3", 0.25], ["O", "12i", -0.0013, 0.3743, 0.6444]], "relaxed_in": "r²SCAN+U (U = 2.5 eV on Fe)", "starting_structure": "a guess, made by putting other elements into another crystal's structure, with its cell estimated from like compounds, by learned potentials and a fit to DFT's volumes"}, "ground_state": {"method": "r²SCAN+U", "program": "dft", "energy_above_hull_meV_per_atom": 17, "magnetic_order": "antiferromagnetic"}, "notes_on_the_results": {"notes": ["They are fitted to E = −Σ J e·e over pairs of unit vectors, so a positive J favours parallel spins. There are 3 couplings, out to 8.2 Å, which take in those of longer bonds. The fit misses the energies by 0.01 meV per spin, where those energies span 2.8 meV per spin.", "All of one atom's couplings add up to: Fe +1.72 meV. In such a sum each counts as positive where it favours this order. In the model, parallel spins lie 2.8 meV per spin above this order, with the structure held.", "In the model this order is stable against every small turn, so no spiral, canting or other order lies lower.", "In one direction its order has next to no stiffness, since its layers or chains are hardly coupled or since couplings cancel, and a lone layer or chain of such spins never quite orders. So the Monte Carlo's figure is only an estimate: the temperature at which the order spreads across the finite sample that was simulated, or across one of its layers. Whether and where the real crystal orders would depend on its anisotropy and on quantum fluctuations, which are left out. Couplings that oppose this order cancel 39% of those that favour it. The Monte Carlo's figure is sensitive to errors in that share."]}, "run_times": {"this_property": ["r²SCAN+U single point, 8 runs (36 atoms, spin-polarised): from 32 s (48 k-points) to 91 s (20 k-points) on 16 vCPUs (Intel Xeon), summing to 6.8 min.", "r²SCAN+U single point, 2 runs (18 atoms, 48 k-points, spin-polarised): 78 to 80 s each on 4 vCPUs (Intel Xeon).", "UppASD, classical Heisenberg Monte Carlo temperature scan with the model's ground state and spin waves (4 spins and 36 couplings per cell, supercells of some thousands of spins): 25 s on 16 vCPUs (Intel Xeon).", "Together these used 2.1 vCPU-hours."]}}